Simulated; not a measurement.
{"formula": "LaSi2P6", "space_group": "Cmc2_1", "property": "point defect", "of": {"defect": "La vacancy", "site": ["La", "4a", 0, 0.31, 0.9804]}, "method": {"name": "r²SCAN supercell at one k-point, searched from several starting structures in PBEsol, corrected for its size, and set against HSE06's band edges", "program": "VASP 6.6.1, with our DFT code for the band edges and the permittivity, and pydefect 0.10.1 for the correction", "known_error": "This sort of defect wasn't checked systematically, but donors' levels deeper than 0.1 eV were 0.4 eV from measured ones on average, and anion vacancies' 0.6 eV; formation energies were 0.5 eV off for Schottky and Frenkel pairs, nearly all in halides, and a like calculation of neutral oxygen vacancies was 0.8 eV off."}, "caution": "Some of these results are doubtful; see the notes after them.", "values": {"host_band_gap_eV": 1.46, "stable_charges": [0, -3], "further_charges_may_be_stable": true, "transition_levels": [{"charges": "0/-3", "above_valence_band_eV": 1.06, "below_conduction_band_eV": 0.4}], "formation_energy_with_fermi_level_at_valence_band_top_eV": {"0": 2.1, "-1": 3.51, "-2": 4.28, "-3": 5.28}, "formation_energy_with_fermi_level_in_mid_gap_eV": 2.1, "growth_for_these_energies": {"favours_the_defect": "most", "chemical_potentials_from_elements_at_0_K_eV": {"La": -4.14}, "in_equilibrium_with": ["solid SiP₂ from the Materials Project", "solid LaP₇ from the Materials Project"]}, "opposite_growth": {"chemical_potentials_from_elements_at_0_K_eV": {"La": -3.63}, "in_equilibrium_with": ["solid LaSiP₃ from the Materials Project"], "adds_to_formation_energy_eV": 0.51}, "unpaired_electrons": {"0": 1, "-3": 0}, "capture_of_a_carrier": {"charge_before": -3, "captures": "hole", "zero_phonon_line_eV": 1.0, "relaxation_energy_eV": 0.1, "mean_phonon_energy_meV": null, "huang_rhys_factor": null, "classical_barrier_to_nonradiative_capture_eV": null, "emission_peak_if_radiative_eV": 0.9, "emission_width_at_300_K_eV": 0.17}}, "structure": {"cell": {"a": 10.183, "b": 28.373, "c": 10.474}, "sites": [["La", "4a", 0, 0.0413, 0], ["La", "4a", 0, 0.234, 0.4611], ["La", "4a", 0, 0.31, 0.9804], ["La", "4a", 0, 0.4187, 0.575], ["Si", "8b", 0.1608, 0.0807, 0.3981], ["Si", "8b", 0.1707, 0.4336, 0.2164], ["Si", "8b", 0.1712, 0.1785, 0.1899], ["Si", "8b", 0.1772, 0.1649, 0.8569], ["P", "4a", 0, 0.0429, 0.2981], ["P", "4a", 0, 0.0774, 0.7182], ["P", "4a", 0, 0.1554, 0.7239], ["P", "4a", 0, 0.2267, 0.1732], ["P", "4a", 0, 0.3173, 0.6979], ["P", "4a", 0, 0.3455, 0.3666], ["P", "4a", 0, 0.4257, 0.9362], ["P", "4a", 0, 0.4683, 0.113], ["P", "8b", 0.1537, 0.0478, 0.5964], ["P", "8b", 0.1553, 0.3547, 0.223], ["P", "8b", 0.1604, 0.458, 0.8238], ["P", "8b", 0.1653, 0.2669, 0.6898], ["P", "8b", 0.1995, 0.4707, 0.4014], ["P", "8b", 0.2035, 0.156, 0.3953], ["P", "8b", 0.2053, 0.1233, 0.0386], ["P", "8b", 0.2063, 0.2415, 0.8851]], "relaxed_in": "r²SCAN", "starting_structure": "a calculated one from the Materials Project"}, "ground_state": {"method": "r²SCAN", "program": "our DFT code", "energy_above_hull_meV_per_atom": 0, "magnetic_order": "none"}, "notes_on_the_results": {"notes": ["Charges from +3 to −3 were calculated, in a supercell of 72 atoms whose images lie 10.2 Å apart. There, at one mean-value k-point, away from Γ, VASP relaxed 25 defect structures with PBEsol, and then, with r²SCAN, the best at each charge that the defect held. A relaxation stops, often at its first step in the second functional, once it is predicted to gain under 4 meV more in the first or 8 meV in the second, and that gain is counted. One that runs out of steps may have up to 50 meV left. The size correction (after Kumagai and Oba) uses a static permittivity of 13.4 to 15.2 by axis. Of three sites it is on the one that is lowest at a charge of +1, by 0.46 and 1.17 eV in PBEsol. Its other charges were started only there, and on another site its levels may differ. Of the four sites that La has, only three were calculated.", "Aligned by the mean electrostatic potential, HSE06's valence-band top lies 0.22 eV below r²SCAN's, and its conduction-band bottom 0.13 eV above r²SCAN's, whose gap is 1.10 eV with the supercell's settings. Unless it is said below, a deep level stays put while those edges move, so its depth changes by that edge's shift.", "The level (0/−3) takes more than one electron at once (negative U), and there the charge −1 lies 0.35 eV higher and −2 lies 0.06 eV higher.", "At a charge of +1, one P atom nearby moves 1.0 Å away from the site, and then has 1 P at 2.23 Å and 2 Si at 2.27 Å, while one other P atom moves 1.0 Å away from the site. At a charge of 0, with one unpaired electron and 31% of the atoms' spin on one P, one P atom nearby moves 1.0 Å away from the site, and then has 1 P at 2.23 Å and 2 Si at 2.25 to 2.29 Å, while one other P atom moves 1.0 Å away from the site. At a charge of −3, its 9 nearest P (at first 2.97 to 3.31 Å away) move by up to 0.1 Å outwards and 0.1 Å inwards.", "At a charge of −3 the defect can capture a hole from the valence-band top, which frees 1.00 eV. The atoms then move, by 5.3 amu^½ Å in mass-weighted distance, and give 0.10 eV to phonons, so the emission peaks at 0.90 eV. Of that relaxation, 0.06 eV is the correction for the cell's size, mostly for the ions' polarisation beyond it. The motion and its forces are only those within the cell. They relax too little within the cell for the phonons' energy to be told from noise, but by a classical estimate the band is 0.17 eV wide at half its height at 300 K. As it came, that energy is 44 meV, for a Huang–Rhys factor of 2.3, which is only for information. The two states' parabolas cross 2.0 eV up, which is the classical barrier to capture without light. Any error in HSE06's gap passes into these energies. This capture is at the level (−2/−3), 1.00 eV above the valence-band top and 0.45 eV below the conduction-band bottom. That isn't among the levels above, since the state at a charge of −2 misses being stable by 0.06 eV where it comes nearest. In that state, with one unpaired electron and 76% of the atoms' spin on two P, its 9 nearest P (at first 2.97 to 3.31 Å away) move by up to 0.5 Å outwards and 0.1 Å inwards. With so little relaxation the barrier can't be told from noise either. In our tests in GaN, this method's emission peaks were 0.15 to 0.9 eV too low.", "Much of the conduction-band bottom lies on La, whose 4f levels r²SCAN misplaces, so the defect's levels are less sure than usual.", "The energy at a charge of +1 turns on whether one of its orbitals shifts with a band edge from r²SCAN to HSE06, so neither that nor its levels are settled. Two or more of the vacancy's holes can bond the anions around it in many ways, and the search began from few of those. In our tests on cations' vacancies a wider one lowered some states by over 1 eV, and changed the stable charges of 25 of 38, mostly by adding a positive one low in the gap. So at the charges that hold that many holes the energy may be too high, and a stable charge or a level may be missing or wrong. A separate search, for the crystal's doping limits, found this defect lower, with a formation energy at the valence-band top of 3.90 eV at a charge of −2 and 4.87 eV at −3, though perhaps on another site. So a stable charge or a level may be missing or wrong here. Whether a charge more positive than 0 is stable isn't known, since that turns on an energy that this method can't give.", "These numbers aren't settled, and are only for information. With the Fermi level at the valence-band top, the formation energy came out at 3.38 eV at a charge of +3, 2.63 eV at +2 and 1.92 eV at +1. Counted from the valence-band top, the runs put the level (+1/0) at 0.18 eV.", "The size correction reaches 1.9 eV, so the energy at a charge of −3 is less sure. Only the nearest neighbours are listed, so longer bonds may be left out.", "The remaining notes are on the crystal's structure and ground state.", "At its size, the gap in r²SCAN is typically 20 to 40% too narrow, by our tests, and can be under half the real one."]}, "run_times": {"this_property": ["Our DFT code, r²SCAN single point (72 atoms, 15 k-points): 26 s on 16 vCPUs (AMD EPYC).", "Our DFT code, HSE06 single point with band energies (72 atoms, 6 k-points, bands at 3 k-points): 45 min on 32 vCPUs (AMD EPYC).", "Our DFT code, r²SCAN single point with band energies (72 atoms, 15 k-points, bands at 4 k-points): 34 s on 16 vCPUs (AMD EPYC).", "Our DFT code, r²SCAN DFPT Γ-point phonons, permittivity and Born charges with their ground state (72 atoms, 3×3×3 k-mesh, further k-points of its own for the field's response): 34 min on 16 vCPUs (AMD EPYC).", "pydefect, finite-size charge corrections, 31 runs: 2 to 3 s each on 4 vCPUs, summing to 69 s.", "Its runs, timed or not, include those on the perfect crystal, and any on an element, but not those behind its hull of competing phases."]}}